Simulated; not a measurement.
{"formula": "RbTmBr4", "space_group": "C2/c", "property": "orbital make-up of the electronic states", "method": {"name": "r²SCAN+rVV10, with Löwdin's projections of the states", "program": "our DFT code", "known_error": "In our tests on 61 crystals, our DFT code and VASP agreed within 0.05 eV on a centre and 1 point on a share nine times in ten, but another choice of orbitals often changes a share by 10 to 60% of itself, and typically moves a centre by 0.1 eV, or by 0.3 for an early metal's d and 0.7 for a metal's p."}, "notes": ["Our DFT code projects the states on free atoms' orbitals, made orthogonal by Löwdin's method, and our own script averages over energy, so counts and shares are approximate.", "A shell's centre is the mean energy of the middle 80% of its filled states, over all its element's atoms, and its marks are the means around their 10% and 90% points. Its count includes its share of the bonds, so a formally empty shell has one too.", "Energies are from the valence-band top, and states are counted down to −17 eV. A shell may have gaps between its marks, so its centre is a mean and needn't be a level. Weight in a distant band can pull a mark far out, and the centre too.", "The shares of the highest filled and the lowest empty state are means over any states that are degenerate with them. Those within 0.3 eV can differ, since a flatter band nearby can outweigh that state.", "The rest of the states lies in shells that aren't named, such as most elements' outer s, or in no orbital, as between the atoms. Most metals' empty p shells aren't projected on, so their neighbours' counts and shares take in part of that weight.", "The d shell of Tm is wide enough to take in part of the neighbours' states, so its weight in the filled states can be too high.", "These states are calculated without spin–orbit coupling, which would split Br 4p and Rb 4p.", "The remaining notes are on the crystal's structure and ground state.", "Tm is calculated as trivalent, with its 4f electrons held in the core, so their moment and levels are left out. Its PAW file is pslibrary's, regenerated with an added f projector that was set by agreement with VASP.", "Tm's empty 4f level may really lie below the conduction band, and narrow the gap.", "The gap in r²SCAN+rVV10 is usually too narrow, unless a real 4f level lies inside it."], "caution": "The crystal's structure or ground state is in some doubt; see the notes after the results.", "structure": {"cell": {"a": 10.546, "b": 15.049, "c": 7.077, "beta": 112.87}, "sites": [["Rb", "4e", 0, 0.2742, 0.25], ["Tm", "4e", 0, 0.9275, 0.25], ["Br", "8f", 0.1545, 0.0643, 0.1702], ["Br", "8f", 0.1764, 0.1935, 0.72]], "relaxed_in": "r²SCAN+rVV10", "starting_structure": "a calculated one from the Alexandria database"}, "values": {"filled_shells": {"Rb 4p": {"electrons_per_atom": 6.0, "centre_eV": -9.14, "lower_mark_eV": -9.2, "upper_mark_eV": -9.1}, "Tm 5d": {"electrons_per_atom": 1.7, "centre_eV": null, "lower_mark_eV": null, "upper_mark_eV": -0.9}, "Br 4p": {"electrons_per_atom": 5.5, "centre_eV": -1.18, "lower_mark_eV": -2.4, "upper_mark_eV": -0.2}}, "shares_within_0.3_eV_of_the_valence_band_top_percent": {"Br 4p": 98, "Tm 5d": 1, "the rest": 1}, "shares_within_0.3_eV_of_the_conduction_band_bottom_percent": {"Tm 5d": 78, "Br 4p": 12, "the rest": 10}, "shares_of_the_highest_filled_state_percent": {"Br 4p": 99, "Tm 5d": 1, "the rest": 1}, "shares_of_the_lowest_empty_state_percent": {"Tm 5d": 77, "Br 4p": 10, "the rest": 12}}, "ground_state": {"method": "r²SCAN+rVV10", "program": "our DFT code", "energy_above_hull_meV_per_atom": 48, "magnetic_order_without_4f_moments": "none"}, "notes_on_the_results": {"notes": ["Part of Tm 5d lies far down, among the s bands, which pull its lower mark down to −13.4 eV, and can pull its centre too, which comes out at −3.00 eV, so neither is given as a value.", "The highest energy at which Rb 4p holds most of the states is −9.06 eV, and the next band begins 6.10 eV above that.", "The remaining notes are on the crystal's structure and ground state.", "The crystal's relaxation moved far from the starting structure."]}, "run_times": {"this_property": ["Our DFT code, r²SCAN+rVV10 single point with density of states (12 atoms, 36 k-points, 441-point k-mesh for the density of states): 73 s on 16 vCPUs (Intel Xeon)."]}}